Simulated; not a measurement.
{"formula": "BiInSn2S5", "space_group": "Cmc2_1", "property": "electric field gradients and quadrupole couplings", "method": {"name": "r²SCAN+rVV10", "program": "dft", "known_error": "In our tests on 74 crystals, 83 quadrupole couplings of various elements lay typically 10% from the measured ones, and within 25% four times in five, though small ones can be far off."}, "notes": ["The gradients are for atoms at rest. Vzz is the tensor's principal value of largest size. A coupling is the size of eQVzz/h, for the isotope's tabulated quadrupole moment Q (Stone, IAEA, INDC(NDS)-0833, 2021, and for Bi arXiv:2503.19488). A site's number counts its element's sites in the structure's order. The gradients are calculated with harder PAW data than usual, which can change the gradients at elements other than Bi by about a tenth.", "Spin–orbit coupling is left out, which can move the gradients at and beside Bi, In and Sn. In our tests it moved some heavy elements' by next to nothing, and Bi's in Bi₂Se₃ by over half.", "The remaining notes are on the crystal's structure and ground state.", "Without spin–orbit coupling, the gap in r²SCAN+rVV10 of a compound of Pb, Bi or Po can be far wider than the real one, as it is in PbTe and Bi₂Te₃.", "With spin–orbit coupling a gap in r²SCAN+rVV10 is usually too narrow, so it needn't be nearer the real one than the gap without."], "caution": "Some of these results are doubtful; see the notes after them.", "values": {"sites": {"Bi": {"Vzz_1e21_V_per_m2": 5.97, "asymmetry": 0.24, "Vzz_axis": "at 46° to its shortest bond (to S)", "isotope": "209Bi", "quadrupole_coupling_size_MHz": 60.9, "highest_NQR_line_MHz": 10.1}, "In": {"Vzz_1e21_V_per_m2": 8.53, "asymmetry": 0.96, "isotope": "115In", "quadrupole_coupling_size_MHz": 159, "highest_NQR_line_MHz": 24.4}, "Sn1": {"Vzz_1e21_V_per_m2": 15.2, "asymmetry": 0.32}, "Sn2": {"Vzz_1e21_V_per_m2": -11.8, "asymmetry": 0.52}, "S1": {"Vzz_1e21_V_per_m2": 4.83, "asymmetry": 0.81, "isotope": "33S", "quadrupole_coupling_size_MHz": 8.11, "highest_NQR_line_MHz": 4.48}, "S2": {"Vzz_1e21_V_per_m2": -2.61, "asymmetry": 0.32, "isotope": "33S", "quadrupole_coupling_size_MHz": 4.37, "highest_NQR_line_MHz": 2.22}, "S3": {"Vzz_1e21_V_per_m2": -1.22, "asymmetry": 0.62, "isotope": "33S", "quadrupole_coupling_size_MHz": 2.05, "highest_NQR_line_MHz": 1.09}, "S4": {"Vzz_1e21_V_per_m2": -2.04, "asymmetry": 0.02, "isotope": "33S", "quadrupole_coupling_size_MHz": 3.43, "highest_NQR_line_MHz": 1.72}, "S5": {"Vzz_1e21_V_per_m2": 5.37, "asymmetry": 0.8, "isotope": "33S", "quadrupole_coupling_size_MHz": 9.0, "highest_NQR_line_MHz": 4.96}}}, "structure": {"cell": {"a": 3.944, "b": 17.639, "c": 12.888}, "sites": [["Bi", "4a", 0, 0.2023, 0], ["In", "4a", 0, 0.4598, 0.4087], ["Sn", "4a", 0, 0.1331, 0.292], ["Sn", "4a", 0, 0.1327, 0.646], ["S", "4a", 0, 0.0361, 0.0248], ["S", "4a", 0, 0.2875, 0.6574], ["S", "4a", 0, 0.3219, 0.3503], ["S", "4a", 0, 0.3567, 0.0042], ["S", "4a", 0, 0.4682, 0.749]], "relaxed_in": "r²SCAN+rVV10", "starting_structure": "a calculated one from the Alexandria database"}, "ground_state": {"method": "r²SCAN+rVV10", "program": "dft", "energy_above_hull_meV_per_atom": 62, "magnetic_order": "none"}, "notes_on_the_results": {"notes": ["By Löwdin's projections, Bi's p orbital along the axis of Vzz holds 0.71 electrons, and the two across it 0.72 each on average. These counts move charge from anions to cations, so they compare only between sites with like neighbours, and to about 0.03 electron. In our tests an imbalance of under 0.2 electron followed the gradient poorly.", "Where the asymmetry is near 1, Vzz's sign and axis say little."]}, "run_times": {"this_property": ["r²SCAN+rVV10 single point with electric field gradients (18 atoms, 120 k-points, 800 eV cutoff): 46 s on 16 vCPUs (AMD EPYC).", "r²SCAN+rVV10 single point (18 atoms, 120 k-points): 24 s on 16 vCPUs (AMD EPYC).", "Together these used 19 vCPU-minutes."]}}